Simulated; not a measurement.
{"property": "hyperfine couplings of a paramagnetic defect, as ESR and ENDOR would see them", "host": "α-Al₂O₃", "formula": "Al2O3", "defect": "La on a site of Al", "symbol": "La_Al", "charge": 2, "spin_S": "1", "method": "Every coupling is calculated by DFT, and not measured, in the plane-wave PAW program VASP 6.6.1 (a patched build), with the tensors as in Szász, Hornos, Marsman and Gali (Phys. Rev. B 88, 075202). Each is under its method's name: the screened hybrid HSE06; DD-PBE0, an unscreened hybrid with a share of 1/ε∞ = 0.322 of exact exchange (with ε∞ from r²SCAN in our DFT code); the meta-GGA r²SCAN; or the GGA PBEsol. With less exact exchange a trapped carrier tends to spread further. The cell has 190 sites, on r²SCAN's lattice from our DFT code, with the Γ point alone, a cutoff of 400 eV and the PAW files Al_GW, La_GW and O. The starting structure and the spin came from an earlier search over sites, shapes and spins, in r²SCAN and HSE06 in our DFT code. HSE06 relaxed it at that spin, aiming at forces under 0.05 eV/Å. Each method was then made self-consistent at that one structure and spin, from HSE06's orbitals. The contact term includes VASP's perturbative term for the core's polarisation at O, which VASP finds with a GGA's potential in every method. It leaves out the frozen core's polarisation at Al and La. No quadrupole coupling is given for La, as the field gradient there depends too much on the PAW file or on spin–orbit coupling. No zero-field splitting is given, since this method can't give one for spins on heavier atoms or on separate anions. The calculation is scalar-relativistic, with no spin–orbit coupling, and so has no g shift and no orbital term. It has no vibrations either. Nuclear spins, moments and abundances are from EasySpin's table, after Stone (IAEA INDC(NDS)-0658 and 0650).", "lab_check": "For nuclei other than transition-metal guests' own, the method passed its check against 73 measured couplings of 45 centres: HSE06's median error in a coupling's size was 7%, with 65 within 30%. DD-PBE0's was 7%, r²SCAN's 10% and PBEsol's 19%. HSE06's median error in 16 measured quadrupole couplings' sizes was 8%, and 58 of 71 centres had the point group of their source's model. Signs weren't checked, and many of the measured values were read from abstracts or from others' tables. Another 8 measured centres have no finished calculation.", "known_error": "In tests in HSE06 on a few centres, the largest coupling of the atom with the most spin changed by up to 7% in a cell twice as large (5 centres, in SiC, AlN, Si₃N₄ and HfO₂), by up to 3% with a higher cutoff and finer grids (9 centres), and by under 1% when relaxed further (10). In the first two of those tests, weaker couplings changed by up to 11% and 6%. All of those were at the Γ point. For five more centres in smaller cells of InGaZnO₄, In₂O₃ and ZnO, three of them at a mean-value point, the higher cutoff and finer grids changed none by over 4%. In narrower gaps the spin reaches further, and the errors are larger: for Se⁺ in Si, in PBEsol, 512 sites on a mesh changed the nearest Si's coupling by about 20%, and a weaker one by over a factor of two. Each PAW file was tested on a few small radicals or free ions, against all-electron X2C in PySCF in the same functional, with the coupling's operator by our own code. Each isotope below has VASP's error in a for the worst test with s-like spin, and for the worst with pure p or d spin, whose a comes from polarisation alone, where there was such a test. Those errors are percentages of the all-electron HSE06 value, and a positive one lies on the side away from zero. With p or d spin, much of r²SCAN's and PBEsol's difference from HSE06 in a is this error in the core's treatment, so b and the atoms' spins compare the functionals more fairly. The field gradients weren't tested in that way. Quadrupole couplings of B, Zn, Ga, Ge and In may be somewhat off. Searching 61 defects again, with three times the random moves, found a lower state at 7 of their 183 stable charges (4%).", "definitions": "Couplings are for H = S·A·I, with the state's whole spin S, and include the sign of the isotope's magnetic moment. The isotropic part a is the contact term. The axial part b is half of the dipolar principal value of largest size, so an axial tensor has a + 2b along its axis and a − b across it. At g = 2, 28.0 MHz splits a line by 1 mT. Vzz is the electric field gradient's principal value of largest size, and η is |Vxx − Vyy|/|Vzz|. In the methods other than HSE06, b and Vzz are from the principal values whose axes lie nearest to HSE06's. An atom's spin is the net spin, in electrons, of all the space that is nearer to it than to any other atom, so a vacancy's is shared among its neighbours. The parts by angular momentum are those within its PAW sphere, which misses much of a diffuse orbital and can take in some of a neighbour's. Places are in Å from the defect's middle. They and the axes are in the Cartesian frame of the primitive cell below. A small v is a vacancy.", "notes": ["The quadrupole coupling of Al may be somewhat too small, through its PAW file."], "structure_in_HSE06": {"in_words": "One La lies 0.53 Å from a 6-fold site of Al, with 10 O at 2.13 to 3.02 Å.", "atoms_as_element_x_y_z_spin": ["La 0.00 0.00 0.00 0.05", "O -1.15 -1.77 0.33 0.01", "O 2.18 -0.26 0.37 0.33", "O -0.97 1.97 0.37 0.37", "O 0.69 1.30 -1.91 0.00", "O -1.56 -0.08 -1.89 0.01", "O 0.76 -1.34 -1.90 0.01", "O -0.80 4.05 0.20 0.53", "O 3.91 -1.45 0.18 0.57"]}, "spin_on_all_atoms_by_element": {"HSE06": {"Al": -0.03, "La": 0.05, "O": 1.98}, "DD-PBE0": {"Al": -0.04, "La": 0.04, "O": 1.99}, "r²SCAN": {"Al": -0.03, "La": 0.06, "O": 1.97}, "PBEsol": {"Al": -0.01, "La": 0.07, "O": 1.94}}, "isotopes": {"¹³⁹La": {"I": "7/2", "γ/2π_MHz/T": 6.061, "Q_barn": 0.2, "natural_abundance_percent": 99.91, "tests_on_radicals": {"with pure d spin": "none", "with s-like spin": {"all_electron_a_in_HSE06_MHz": 2920, "VASP's_error_percent": {"HSE06": -8, "r²SCAN": -11, "PBEsol": -17}}, "VASP's_error_in_b_in_HSE06_percent": -2}}, "¹⁷O": {"I": "5/2", "γ/2π_MHz/T": -5.774, "Q_barn": -0.0256, "natural_abundance_percent": 0.038, "tests_on_radicals": {"with s-like spin": {"all_electron_a_in_HSE06_MHz": -275, "VASP's_error_percent": {"HSE06": 3, "r²SCAN": 15, "PBEsol": 6}}, "with pure p spin": {"all_electron_a_in_HSE06_MHz": -58.8, "VASP's_error_percent": {"HSE06": 5, "r²SCAN": 69, "PBEsol": 19}}, "VASP's_error_in_b_in_HSE06_percent": 2}}, "²⁷Al": {"I": "5/2", "γ/2π_MHz/T": 11.103, "Q_barn": 0.1466, "natural_abundance_percent": 100.0, "tests_on_radicals": {"with s-like spin": {"all_electron_a_in_HSE06_MHz": 640, "VASP's_error_percent": {"HSE06": -1, "r²SCAN": -5, "PBEsol": 0}}, "with pure p spin": {"all_electron_a_in_HSE06_MHz": -118, "VASP's_error_percent": {"HSE06": 4, "r²SCAN": 11, "PBEsol": -4}}, "VASP's_error_in_b_in_HSE06_percent": 0}}}, "about_the_shells": "No symmetry was imposed on the runs. The approximate point group has those of the crystal's operations that keep the nearby atoms within 0.07 Å (0.2 Å in a flexible network, if its bonds match), and the main spins and their couplings within 15%, in HSE06 or on a mesh if one was run. Spins and tensors are averaged over it, since the supercell and its k-point often have less symmetry than the defect. Where they split like nuclei by more than that, the group found is too low. A shell is the nuclei of one element that lie about as far from the defect's middle and whose principal values match within about 5% of the largest, by symmetry or by chance. Its values are their mean, and its place, neighbours and axis are those of one of them. Only the defect's own atoms, those with the most spin and the most strongly coupled are given, and none that lies nearly as close to the defect's image in the next cell. The values are for one frozen structure, whose spin can be gathered on fewer atoms than ESR finds. A real centre that hops or tunnels between like distortions shows their average, and one on another of the host's sites may differ.", "approximate_point_group": "C1", "shells": [{"nucleus": "¹³⁹La", "count": 1, "role": "the defect's own", "place_Å": "0.00 0.00 0.00", "from_the_nearest_atom_with_the_most_spin_Å": 4.14, "neighbours": "10 O at 2.13 to 3.02 Å", "spin_on_each_atom": {"HSE06": 0.049, "DD-PBE0": 0.044, "r²SCAN": 0.058, "PBEsol": 0.068}, "spin_in_its_sphere_in_HSE06": {"s": 0.005, "p": 0.03, "d": 0.014, "f": 0.005}, "isotropic_a_MHz": {"HSE06": 70.6, "DD-PBE0": 77.3, "r²SCAN": 63.8, "PBEsol": 9.92}, "axial_b_MHz": {"HSE06": 21.6, "DD-PBE0": 20.3, "r²SCAN": 21.9, "PBEsol": 21.0}, "principal_values_in_HSE06_MHz": [114, 65.3, 32.6], "axis_of_b_in_HSE06": "0.86 -0.51 -0.01"}, {"nucleus": "¹⁷O", "count": 2, "role": "the one with the most spin in HSE06", "place_Å": "3.91 -1.45 0.18", "neighbours": "3 Al at 1.88 to 2.00 Å and 1 O at 2.12 Å", "spin_on_each_atom": {"HSE06": 0.549, "DD-PBE0": 0.578, "r²SCAN": 0.479, "PBEsol": 0.411}, "spin_in_its_sphere_in_HSE06": {"s": 0.011, "p": 0.469}, "isotropic_a_MHz": {"HSE06": -28.5, "DD-PBE0": -31.8, "r²SCAN": -38.6, "PBEsol": -15.8}, "core's_part_of_a_in_HSE06_MHz": 38.0, "axial_b_MHz": {"HSE06": -45.0, "DD-PBE0": -47.4, "r²SCAN": -39.5, "PBEsol": -33.0}, "principal_values_in_HSE06_MHz": [-119, 16.5, 16.4], "axis_of_b_in_HSE06": "0.74 -0.53 -0.41", "quadrupole_coupling_eQVzz/h_MHz": {"HSE06": -9.16, "DD-PBE0": -9.82, "r²SCAN": -7.55, "PBEsol": -5.93}, "η_in_HSE06": 0.35}, {"nucleus": "¹⁷O", "count": 1, "place_Å": "-0.97 1.97 0.37", "from_the_nearest_atom_with_the_most_spin_Å": 2.1, "neighbours": "3 Al at 1.87 to 1.95 Å, 1 O at 2.10 Å and 1 La at 2.23 Å", "spin_on_each_atom": {"HSE06": 0.366, "DD-PBE0": 0.365, "r²SCAN": 0.347, "PBEsol": 0.316}, "spin_in_its_sphere_in_HSE06": {"s": 0.011, "p": 0.32}, "isotropic_a_MHz": {"HSE06": -37.2, "DD-PBE0": -40.2, "r²SCAN": -41.2, "PBEsol": -24.3}, "core's_part_of_a_in_HSE06_MHz": 26.2, "axial_b_MHz": {"HSE06": -31.2, "DD-PBE0": -31.4, "r²SCAN": -29.5, "PBEsol": -25.9}, "principal_values_in_HSE06_MHz": [-99.6, -6.05, -5.81], "axis_of_b_in_HSE06": "-0.16 0.99 0.01", "quadrupole_coupling_eQVzz/h_MHz": {"HSE06": -5.49, "DD-PBE0": -5.58, "r²SCAN": -4.82, "PBEsol": -3.89}, "η_in_HSE06": 0.33}, {"nucleus": "¹⁷O", "count": 1, "place_Å": "2.18 -0.26 0.37", "from_the_nearest_atom_with_the_most_spin_Å": 2.12, "neighbours": "3 Al at 1.87 to 1.95 Å, 1 O at 2.12 Å and 1 La at 2.22 Å", "spin_on_each_atom": {"HSE06": 0.327, "DD-PBE0": 0.321, "r²SCAN": 0.314, "PBEsol": 0.291}, "spin_in_its_sphere_in_HSE06": {"s": 0.011, "p": 0.287}, "isotropic_a_MHz": {"HSE06": -35.6, "DD-PBE0": -38.5, "r²SCAN": -38.5, "PBEsol": -22.8}, "core's_part_of_a_in_HSE06_MHz": 23.5, "axial_b_MHz": {"HSE06": -27.9, "DD-PBE0": -27.7, "r²SCAN": -26.7, "PBEsol": -23.7}, "principal_values_in_HSE06_MHz": [-91.5, -7.93, -7.49], "axis_of_b_in_HSE06": "0.93 -0.37 0.00", "quadrupole_coupling_eQVzz/h_MHz": {"HSE06": -4.82, "DD-PBE0": -4.82, "r²SCAN": -4.3, "PBEsol": -3.56}, "η_in_HSE06": 0.37}, {"nucleus": "²⁷Al", "count": 2, "place_Å": "2.33 -1.47 1.78", "from_the_nearest_atom_with_the_most_spin_Å": 2.25, "neighbours": "5 O at 1.78 to 2.01 Å", "spin_on_each_atom": {"HSE06": -0.006, "DD-PBE0": -0.007, "r²SCAN": -0.004, "PBEsol": -0.001}, "spin_in_its_sphere_in_HSE06": {"s": -0.002, "p": -0.004, "d": -0.001}, "isotropic_a_MHz": {"HSE06": -10.0, "DD-PBE0": -11.2, "r²SCAN": -7.46, "PBEsol": -5.27}, "axial_b_MHz": {"HSE06": -0.19, "DD-PBE0": -0.16, "r²SCAN": -0.22, "PBEsol": -0.29}, "principal_values_in_HSE06_MHz": [-10.4, -9.98, -9.66], "quadrupole_coupling_eQVzz/h_MHz": {"HSE06": -8.0, "DD-PBE0": -8.06, "r²SCAN": -7.81, "PBEsol": -7.87}, "η_in_HSE06": 0.8}, {"nucleus": "¹⁷O", "count": 1, "place_Å": "5.46 -1.31 -1.87", "from_the_nearest_atom_with_the_most_spin_Å": 2.57, "neighbours": "4 Al at 1.86 to 1.99 Å", "spin_on_each_atom": {"HSE06": 0.033, "DD-PBE0": 0.029, "r²SCAN": 0.046, "PBEsol": 0.052}, "spin_in_its_sphere_in_HSE06": {"s": 0.001, "p": 0.03}, "isotropic_a_MHz": {"HSE06": -2.35, "DD-PBE0": -2.5, "r²SCAN": -3.35, "PBEsol": -1.52}, "core's_part_of_a_in_HSE06_MHz": 2.49, "axial_b_MHz": {"HSE06": -3.1, "DD-PBE0": -2.75, "r²SCAN": -4.02, "PBEsol": -4.24}, "principal_values_in_HSE06_MHz": [-8.56, 0.82, 0.68], "axis_of_b_in_HSE06": "-0.63 -0.13 0.76", "quadrupole_coupling_eQVzz/h_MHz": {"HSE06": 2.04, "DD-PBE0": 2.11, "r²SCAN": 1.77, "PBEsol": 1.7}, "η_in_HSE06": 0.58}, {"nucleus": "²⁷Al", "count": 2, "place_Å": "-0.04 2.79 -1.15", "from_the_nearest_atom_with_the_most_spin_Å": 2.0, "neighbours": "6 O at 1.78 to 2.07 Å", "spin_on_each_atom": {"HSE06": -0.007, "DD-PBE0": -0.008, "r²SCAN": -0.006, "PBEsol": -0.005}, "spin_in_its_sphere_in_HSE06": {"s": -0.002, "p": -0.003, "d": -0.002}, "isotropic_a_MHz": {"HSE06": -6.52, "DD-PBE0": -6.89, "r²SCAN": -5.86, "PBEsol": -5.65}, "axial_b_MHz": {"HSE06": -0.3, "DD-PBE0": -0.28, "r²SCAN": -0.28, "PBEsol": -0.29}, "principal_values_in_HSE06_MHz": [-7.11, -6.46, -5.98], "quadrupole_coupling_eQVzz/h_MHz": {"HSE06": 5.99, "DD-PBE0": 6.05, "r²SCAN": 5.7, "PBEsol": 5.71}, "η_in_HSE06": 0.57}, {"nucleus": "²⁷Al", "count": 1, "place_Å": "4.78 0.02 -0.60", "from_the_nearest_atom_with_the_most_spin_Å": 1.88, "neighbours": "6 O at 1.84 to 1.98 Å", "spin_on_each_atom": {"HSE06": -0.005, "DD-PBE0": -0.005, "r²SCAN": -0.005, "PBEsol": -0.003}, "spin_in_its_sphere_in_HSE06": {"s": -0.002, "p": -0.003, "d": -0.001}, "isotropic_a_MHz": {"HSE06": -6.55, "DD-PBE0": -6.96, "r²SCAN": -5.98, "PBEsol": -4.84}, "axial_b_MHz": {"HSE06": 0.38, "DD-PBE0": 0.39, "r²SCAN": 0.31, "PBEsol": 0.28}, "principal_values_in_HSE06_MHz": [-7.11, -6.75, -5.78], "axis_of_b_in_HSE06": "0.64 0.66 -0.40", "quadrupole_coupling_eQVzz/h_MHz": {"HSE06": 1.37, "DD-PBE0": 1.36, "r²SCAN": 1.43, "PBEsol": 1.57}, "η_in_HSE06": 0.9}], "agreement_between_methods": {"about": "Each is against HSE06. The overlap is 1 − Σ|s − s′|/Σ(|s| + |s′|) over all atoms, and is 1 where their spins are the same. The counts and the mean are over the shells above that have a principal value of 5 MHz or more in HSE06, and the mean is of the changes' sizes, in the principal value whose axis lies nearest to that of HSE06's largest.", "DD-PBE0": {"overlap_of_the_atoms'_spins": 0.97, "shells_with_the_same_sign_of_a": "8 of 8", "same_strongest_shell": true, "mean_change_in_the_largest_principal_value_percent": 6}, "r²SCAN": {"overlap_of_the_atoms'_spins": 0.92, "shells_with_the_same_sign_of_a": "8 of 8", "same_strongest_shell": true, "mean_change_in_the_largest_principal_value_percent": 10}, "PBEsol": {"overlap_of_the_atoms'_spins": 0.82, "shells_with_the_same_sign_of_a": "8 of 8", "same_strongest_shell": true, "mean_change_in_the_largest_principal_value_percent": 29}}, "host_crystal": {"space_group": "R-3c", "primitive_cell_Å": ["-4.7596 0.0000 0.0000", "2.3798 -4.1219 0.0000", "-2.3798 1.3740 4.3321"], "supercell_matrix": [[-2, -3, -1], [0, 2, -1], [3, 0, -1]], "nearest_image_Å": 12.7}, "run_times": ["a rough start in PBEsol or PBEsol+U, an HSE06 relaxation, and the couplings in HSE06 and then in the three other methods, in VASP (190 atoms): 5,401 s on 16 vCPUs (AMD EPYC)."]}